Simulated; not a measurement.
{"formula": "Rb2Zn2SbAs", "space_group": "P-6m2", "property": "plasma frequency and Fermi velocity", "method": {"name": "r²SCAN+rVV10", "program": "The DFT code and BoltzTraP2 26.3.1", "known_error": "In our tests on 28 metals, its plasma frequencies missed the measured ones by 13% in the median and were mostly too high, most of all in the magnets Fe and FeSn, at 1.7 and 2.6 times the measured."}, "caution": "Some of these results are doubtful; see the notes after them.", "structure": {"cell": {"a": 4.39, "c": 10.944}, "sites": [["Rb", "2g", 0, 0, 0.2422], ["Zn", "1c", "1/3", "2/3", 0], ["Zn", "1f", "2/3", "1/3", 0.5], ["Sb", "1d", "1/3", "2/3", 0.5], ["As", "1e", "2/3", "1/3", 0]], "relaxed_in": "r²SCAN+rVV10", "starting_structure": "a calculated one from the Open Quantum Materials Database"}, "values": {"plasma_frequency_eV": null, "rms_fermi_velocity_1e5_m_per_s": null, "resistivity_times_mean_free_path_1e-16_ohm_m2": null}, "ground_state": {"method": "r²SCAN+rVV10", "program": "dft", "energy_above_hull_meV_per_atom": 27, "magnetic_order": "none"}, "notes_on_the_results": {"notes": ["BoltzTraP2 interpolated the bands from 637 irreducible k-points. The sums over the Fermi surface are at 300 K, without spin–orbit coupling. The plasma frequency is Drude's, unscreened. All electrons are taken to have one mean free path λ, which isn't calculated. Correlations that make electrons heavier are left out. The figures below failed a check, so they are only a guide, and aren't given as values.", "The plasma frequency is 0.34 eV in the ab plane and 0.07 along c, with a root mean square of 0.28. The root-mean-square velocity is 3.77 × 10⁵ m/s. On their own k-mesh, these sums have 0.006 states per eV and atom at the Fermi level.", "The resistivity times λ is 2100 × 10⁻¹⁶ Ω m² in the ab plane and 37000 along c, with a harmonic mean of 3000. A product of over 999 isn't given as a value, since it is only rough, and the k-mesh's noise can make it far too low.", "With under 0.02 states per eV and atom at the Fermi level the sums are unsure, since the k-meshes may miss or misjudge such small pockets of carriers. The valence and conduction bands overlap by next to nothing, if at all, so the number of carriers depends strongly on the temperature.", "A plasma frequency under 0.2 eV may be mostly the k-mesh's noise.", "The remaining notes are on the crystal's structure and ground state.", "The ground state's bands, in r²SCAN+rVV10, touch or overlap only slightly, and that functional can close a real gap."]}, "run_times": {"this_property": ["r²SCAN+rVV10 single point with band energies, 2 runs (6 atoms, 324 k-points): 21 s (bands at 48 k-points) and 29 s (bands at 108 k-points) on 4 vCPUs (Intel Xeon).", "r²SCAN+rVV10 single point with band energies, 5 runs (6 atoms, 324 k-points): from 9 s (bands at 320 k-points) to 21 s (bands at 637 k-points) on 16 vCPUs, summing to 68 s.", "BoltzTraP2, band interpolation and Boltzmann transport, 4 runs (6 atoms, 3 bands): from 3 s (48 irreducible k-points) to 5 s (637 irreducible k-points) on 4 vCPUs (Intel Xeon), summing to 14 s.", "Together these used 22 vCPU-minutes."]}}